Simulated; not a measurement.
{"formula": "BaNbAs", "space_group": "P4/nmm", "property": "electric field gradients and quadrupole couplings", "method": {"name": "r²SCAN+rVV10", "program": "dft", "known_error": "In our tests on 74 crystals, 83 quadrupole couplings of various elements lay typically 10% from the measured ones, and within 25% four times in five, though small ones can be far off."}, "notes": ["The gradients are for atoms at rest. Vzz is the tensor's principal value of largest size. A coupling is the size of eQVzz/h, for the isotope's tabulated quadrupole moment Q (Stone, IAEA, INDC(NDS)-0833, 2021)."], "caution": "Some of these results are doubtful; see the notes after them.", "structure": {"origin_choice": 2, "cell": {"a": 4.039, "c": 11.071}, "sites": [["Ba", "2c", 0.25, 0.25, 0.3024], ["Nb", "2a", 0.75, 0.25, 0], ["As", "2c", 0.25, 0.25, 0.8385]], "relaxed_in": "r²SCAN+rVV10", "starting_structure": "a calculated one from the Alexandria database"}, "values": {"sites": {"Ba": {"Vzz_1e21_V_per_m2": -9.88, "asymmetry": 0.0, "isotope": "137Ba", "quadrupole_coupling_size_MHz": 56.4, "highest_NQR_line_MHz": 28.2}, "Nb": {"Vzz_1e21_V_per_m2": 3.95, "asymmetry": 0.0, "isotope": "93Nb", "quadrupole_coupling_size_MHz": 30.6, "highest_NQR_line_MHz": 5.09}, "As": {"Vzz_1e21_V_per_m2": -1.68, "asymmetry": 0.0, "Vzz_axis": "along c", "isotope": "75As", "quadrupole_coupling_size_MHz": 12.6, "highest_NQR_line_MHz": 6.31}}}, "ground_state": {"method": "r²SCAN+rVV10", "program": "dft", "energy_above_hull_meV_per_atom": 107, "magnetic_order": "none"}, "notes_on_the_results": {"notes": ["By Löwdin's projections, As's p orbital along the axis of Vzz holds 1.29 electrons, and the two across it 1.25 each on average. These counts move charge from anions to cations, so they compare only between sites with like neighbours, and to about 0.03 electron. In our tests an imbalance of under 0.2 electron followed the gradient poorly.", "At Ba and Nb, a coarser mesh of k-points may change the gradient by up to a quarter, or by 0.04 × 10²¹ V/m² where it is small."]}, "run_times": {"this_property": ["r²SCAN+rVV10 single point with electric field gradients (6 atoms, 2,250 k-points): 13 s on 16 vCPUs (AMD EPYC).", "r²SCAN+rVV10 single point with electric field gradients (6 atoms, 968 k-points): 17 s on 4 vCPUs (AMD EPYC).", "r²SCAN+rVV10 single point (6 atoms, 486 k-points): 19 s on 4 vCPUs (AMD EPYC).", "Together these used 5.9 vCPU-minutes."]}}